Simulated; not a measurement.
{"formula": "Ti6VGa5", "space_group": "P2/m", "property": "electric field gradients and quadrupole couplings", "method": {"name": "r²SCAN", "program": "dft", "known_error": "In our tests on 74 crystals, none a known magnet or with a U, 83 quadrupole couplings lay typically 10% from the measured ones, but small ones can be far off, and in four salts with nearly degenerate d orbitals Fe's Mössbauer splittings were mostly 1.6 to 3 times too large."}, "notes": ["The gradients are for atoms at rest. Vzz is the tensor's principal value of largest size. A coupling is the size of eQVzz/h, for the isotope's tabulated quadrupole moment Q (Stone, IAEA, INDC(NDS)-0833, 2021). A site's number counts its element's sites in the structure's order.", "The gradients are those of the magnetic state, whose order, uneven filling of the orbitals or slight distortion can give a site a gradient or an asymmetry that the structure's symmetry forbids. Where it makes a site's atoms differ, the largest is given. An NQR line leaves out the hyperfine field of that order, which would split it.", "The remaining notes are on the crystal's structure and ground state.", "r²SCAN can give a metal moments that are too large, or that the real one lacks, and can choose the wrong order."], "caution": "Some of these results are doubtful; see the notes after them.", "structure": {"cell": {"a": 4.804, "b": 5.65, "c": 6.917, "beta": 92.78}, "sites": [["Ti", "2i", 0, 0.2454, 0], ["Ti", "4o", 0.3402, 0.2469, 0.6688], ["V", "1d", 0.5, 0, 0], ["Ga", "1e", 0.5, 0.5, 0], ["Ga", "2m", 0.1708, 0, 0.3274], ["Ga", "2n", 0.1617, 0.5, 0.337]], "relaxed_in": "r²SCAN", "starting_structure": "a calculated one from the Alexandria database"}, "values": {"sites": {"Ti1": {"Vzz_1e21_V_per_m2": 2.21, "asymmetry": 0.32, "isotope": "49Ti", "quadrupole_coupling_size_MHz": 13.2, "highest_NQR_line_MHz": 2.8}, "Ti2": {"Vzz_1e21_V_per_m2": 2.56, "asymmetry": 0.81, "isotope": "49Ti", "quadrupole_coupling_size_MHz": 15.3, "highest_NQR_line_MHz": 3.05}, "V": {"Vzz_1e21_V_per_m2": -1.45, "asymmetry": 0.88, "isotope": "51V", "quadrupole_coupling_size_MHz": 1.82, "highest_NQR_line_MHz": 0.359}, "Ga1": {"Vzz_1e21_V_per_m2": 7.57, "asymmetry": 0.21, "Vzz_axis": "towards a neighbouring Ga", "isotope": "69Ga", "quadrupole_coupling_size_MHz": 31.3, "highest_NQR_line_MHz": 15.8}, "Ga2": {"Vzz_1e21_V_per_m2": -5.79, "asymmetry": 0.91, "Vzz_axis": "at 44° to its shortest bond (to Ti)", "isotope": "69Ga", "quadrupole_coupling_size_MHz": 23.9, "highest_NQR_line_MHz": 13.5}, "Ga3": {"Vzz_1e21_V_per_m2": -7.83, "asymmetry": 0.04, "Vzz_axis": "at 46° to its shortest bond (to Ti)", "isotope": "69Ga", "quadrupole_coupling_size_MHz": 32.4, "highest_NQR_line_MHz": 16.2}}}, "ground_state": {"method": "r²SCAN", "program": "dft", "energy_above_hull_meV_per_atom": 48, "magnetic_order": "antiferromagnetic"}, "notes_on_the_results": {"notes": ["By Löwdin's projections, Ga1's p orbital along the axis of Vzz holds 0.76 electrons, and the two across it 0.98 each on average; Ga2's p orbital along the axis of Vzz holds 0.99 electrons, and the two across it 0.82 each on average; Ga3's p orbital along the axis of Vzz holds 1.01 electrons, and the two across it 0.77 each on average. These counts move charge from anions to cations, so they compare only between sites with like neighbours, and to about 0.03 electron. In our tests such counts followed large changes of a gradient, but not always those of about 10%.", "At Ti1, Ti2 and V, a coarser mesh of k-points may change the gradient by up to a quarter, or by 0.04 × 10²¹ V/m² where it is small.", "Where the asymmetry is near 1, Vzz's sign and axis say little."]}, "run_times": {"this_property": ["r²SCAN single point with electric field gradients, 2 runs (24 atoms, spin-polarised): 97 s (240 k-points) and 2.8 min (504 k-points) on 16 vCPUs (AMD EPYC).", "r²SCAN single point (24 atoms, 240 k-points, spin-polarised): 2.2 min on 16 vCPUs (AMD EPYC).", "Together these used 1.8 vCPU-hours."]}}